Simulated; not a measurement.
{"formula": "In2USnTe4", "space_group": "P2/m", "property": "plasma frequency and Fermi velocity", "method": {"name": "r²SCAN+rVV10", "program": "The DFT code and BoltzTraP2 26.3.1", "known_error": "In our tests on 28 metals, its plasma frequencies missed the measured ones by 13% in the median and were mostly too high, most of all in the magnets Fe and FeSn, at 1.7 and 2.6 times the measured."}, "notes": ["BoltzTraP2 interpolated the bands from 792 irreducible k-points. The sums over the Fermi surface are at 300 K, without spin–orbit coupling. The plasma frequency is Drude's, unscreened. All electrons are taken to have one mean free path λ, which isn't calculated. Correlations that make electrons heavier are left out.", "In reality an actinide's 5f bands are much changed by spin–orbit coupling and by correlation, which are left out, so these figures are only a rough guide wherever those bands reach the Fermi level.", "These are the figures of the magnetic order that is given, and can change much with that order.", "The remaining notes are on the crystal's structure and ground state.", "A partly filled 5f shell has several states in r²SCAN, and a calculation can end in one that is up to 0.1 eV per atom above the lowest, with another gap and another ranking of the magnetic orders. In our tests, r²SCAN's volumes for metals with moments on uranium ran from 4% too small to 7% too large.", "DFT can miss strong correlation in the 5f bands of uranium, so the real states at the Fermi level may be quite different.", "r²SCAN+rVV10 can give a metal moments that are too large, or that the real one lacks, and can choose the wrong order."], "caution": "The crystal's structure or ground state is in some doubt; see the notes after the results.", "values": {"plasma_frequency_eV": 1.99, "rms_fermi_velocity_1e5_m_per_s": 3.35, "resistivity_times_mean_free_path_1e-16_ohm_m2": 44.6, "lowest_plasma_frequency_eV": 1.41, "highest_plasma_frequency_eV": 2.48, "resistivity_times_mean_free_path_along_best_axis_1e-16_ohm_m2": 33.5, "resistivity_times_mean_free_path_along_worst_axis_1e-16_ohm_m2": 87.9}, "structure": {"cell": {"a": 7.815, "b": 4.386, "c": 8.128, "beta": 107.79}, "sites": [["In", "1a", 0, 0, 0], ["In", "1e", 0.5, 0.5, 0], ["U", "1f", 0, 0.5, 0.5], ["Sn", "1g", 0.5, 0, 0.5], ["Te", "2m", 0.2364, 0, 0.7322], ["Te", "2n", 0.2455, 0.5, 0.262]], "relaxed_in": "r²SCAN+rVV10", "starting_structure": "a calculated one from the Alexandria database"}, "ground_state": {"method": "r²SCAN+rVV10", "program": "dft", "energy_above_hull_meV_per_atom": 99, "magnetic_order": "antiferromagnetic"}, "notes_on_the_results": {"notes": ["The plasma frequency is 2.48 eV along b, 1.93 at 8° from [10−1] and 1.41 at 10° from [101], with a root mean square of 1.99. On their own k-mesh, these sums have 0.45 states per eV and atom at the Fermi level.", "The resistivity times λ is 33.5 × 10⁻¹⁶ Ω m² along b, 38.5 at 5° from [10−1] and 87.9 at 7° from [101], with a harmonic mean of 44.6.", "The remaining notes are on the crystal's structure and ground state.", "The ground state's moments on uranium are the spins alone, without the orbital moments that spin–orbit coupling brings. The real moments on uranium, and their order, may be quite different, and in many such metals they vanish."]}, "run_times": {"this_property": ["r²SCAN+rVV10 single point with band energies, 8 runs (16 atoms, 168 k-points, spin-polarised): from 55 s (bands at 116 k-points) to 4.2 min (bands at 396 k-points) on 16 vCPUs, summing to 20 min.", "BoltzTraP2, band interpolation and Boltzmann transport, 4 runs (16 atoms): from 2 s (10 bands, 45 irreducible k-points) to 4 s (12 bands, 792 irreducible k-points) on 4 vCPUs (AMD EPYC), summing to 11 s.", "Together these used 5.2 vCPU-hours."]}}